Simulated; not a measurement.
{"property": "migration barrier of a dopant or an impurity", "host": "ZnO", "host_structure": "wurtzite", "guest": "He", "defect": "interstitial He", "charge": 0, "unpaired_electrons": 0, "choice_of_charge": "Only this charge was tried. It needn't be the stable one at a given Fermi level.", "definition": "The highest point of the lowest path that was found on which the guest can travel without end in at least one direction, counted from the defect's lowest form (a form is a relaxed local minimum), at a fixed charge and spin. As for diffusion in equilibrium, the path needn't pass through that form, though a guest that starts there has to get out of it first. The guest may take a host atom's site while that atom stays beside it (within 3.3 Å for the lowest form, unless the path has a lower one, and about 4.7 Å on the way, or 0.3 Å more in the larger cell). It leaves out the energy to form the defect, and any trapping at others.", "method": "Plane-wave PAW DFT in our DFT code, on the host's r²SCAN lattice, with the supercell fixed and all atoms free. Forms were relaxed from many starts and joined by climbing-image elastic bands, in r²SCAN at 420 eV, in 96 sites with one mean-value k-point. The search then went on from its low forms and hops in 300 sites with one mean-value k-point. In all it took 41 relaxations and 18 bands in r²SCAN. r²SCAN's barrier is from single points on the deciding structures, at 520 eV with 2×2×2 k-points. HSE06's adds to each of those the change from r²SCAN to HSE06 in the 96-site cell, where both relaxed the forms and the bands. HSE06 had no search of its own. The barrier has no spin polarisation. Single points at 420 eV, with the searches' k-points, then tested the lowest form and the highest saddle against r²SCAN's triplet and, if that lay under 2.5 eV above, against a start with opposite spins. Warnings about magnetism can come from those. There is no zero-point, thermal, spin–orbit or added dispersion term.", "known_errors": "Against measured barriers of interstitials, r²SCAN missed 13 in covalent semiconductors, mostly silicon, by 0.11 eV on average (at worst 0.75 too low); 5 of H, Li and He in TiO₂, SnO₂ and In₂O₃ by 0.42 eV on average (at worst 1.15 too low); and 10 loosely measured ones, most in nitrides, by 0.43 eV on average (at worst 1.15 too low). HSE06 did about as well. None was of a halogen or in HfO₂, ZrO₂ or Al₂O₃, and a measured barrier can include trapping or be along a harder direction. The search can miss a lower form or path. A second one, with other random starts and twice the effort, moved 3 of 97 barriers by over 0.1 eV. VASP, on the same structures, came within 0.02 eV of 18 r²SCAN barriers of closed-shell defects in hosts with a gap, on average, and 0.11 at worst.", "migration_barrier_eV": {"r2SCAN": 0.93, "HSE06": 0.93}, "r2SCAN_barrier_is_for_travel": "along [0 0 1]", "directions": {"about": "These are r²SCAN's as relaxed, and those by extent count from form A. Directions and planes are in the conventional cell, and stand for their equivalents, which together may span more dimensions than one path does. All but the lowest had a lighter search, and so are upper bounds.", "r2SCAN_barriers_by_extent_of_travel_eV": {"along [0 0 1]": 0.93, "in all three dimensions": 1.27}}, "path": {"about": "Structures and energies here are r²SCAN's as relaxed, before the final single points, and energies count from form A. A letter stands for all of a form's copies by symmetry, and a hop may be taken either way. Up to five of the lowest forms are listed, with those on the path. Other atoms than those named may lie well off their sites.", "forms": {"A": {"r2SCAN_energy_eV": 0.0, "is": "He between the sites. Nearest to the guest are 3 Zn at 2.14 Å, 6 O at 2.20 to 2.40 Å and at least 3 Zn at 2.54 Å."}, "B": {"r2SCAN_energy_eV": 1.24, "is": "He between the sites. Nearest to the guest are 1 Zn at 1.79 Å, 1 O at 1.90 Å, 3 O at 2.10 to 2.11 Å and 3 Zn at 2.17 Å."}}, "hops": [{"hop": 1, "between": ["A", "A"], "largest_moves": "He by 2.6 Å", "r2SCAN_energies_along_it_eV": [0.0, 0.43, 0.93, 0.69, 0.18, 0.0], "is_the_highest": true}], "a_sequence_of_hops_that_repeats": [1], "at_the_highest_saddle": "Nearest to the guest are 3 O at 1.99 to 2.00 Å and 3 Zn at 2.01 Å."}, "r2SCAN_as_relaxed_by_sites_in_the_supercell_eV": {"96": 0.95, "300": 0.93, "96, for the larger cell's form and saddle": 0.95}, "structures": {"about": "The cells are the host's r²SCAN ones. The atoms are those within 4.5 Å of the guest, in Å from it, as r²SCAN relaxed them. The saddle needn't lie beside the lowest form.", "space_group": "P6_3mc (186)", "conventional_cell_ang": [[3.235, 0.0, 0.0], [-1.618, 2.802, 0.0], [0.0, 0.0, 5.211]], "supercell_ang": [[0.0, 0.0, -15.634], [8.088, -14.008, 0.0], [-8.088, -14.008, 0.0]], "lowest_form": ["He 0.00 0.00 0.00", "Zn 0.00 1.94 -0.91", "Zn -1.68 -0.97 -0.91", "Zn 1.68 -0.97 -0.91", "O 0.00 1.91 1.10", "O 1.65 -0.95 1.10", "O -1.65 -0.95 1.10", "O -1.62 0.93 -1.51", "O 1.62 0.93 -1.51", "O 0.00 -1.87 -1.51", "Zn 1.62 0.93 1.72", "Zn 0.00 -1.87 1.72", "Zn -1.62 0.93 1.72", "Zn -3.23 1.87 -0.89", "Zn 0.00 -3.73 -0.89", "Zn 3.23 1.87 -0.89", "O 3.24 1.87 1.09", "O -3.24 1.87 1.09", "O 0.00 -3.74 1.09", "Zn 0.00 -1.87 -3.48", "Zn 1.62 0.93 -3.48", "Zn -1.62 0.93 -3.48", "O 0.00 3.78 -1.53", "O -3.27 -1.89 -1.53", "O 3.27 -1.89 -1.53", "Zn 0.00 3.76 1.73", "Zn 3.25 -1.88 1.73", "Zn -3.25 -1.88 1.73", "O 0.00 -1.87 3.70", "O -1.62 0.93 3.70", "O 1.62 0.93 3.70"], "highest_saddle": ["He 0.00 0.00 0.00", "O -1.72 -0.99 -0.18", "O 1.72 -0.99 -0.18", "O 0.00 1.99 -0.18", "Zn 0.00 -1.96 0.40", "Zn -1.70 0.98 0.40", "Zn 1.70 0.98 0.40", "Zn -1.64 -0.95 -2.15", "Zn 1.65 -0.95 -2.15", "Zn 0.00 1.90 -2.15", "O 0.00 -1.87 2.37", "O -1.62 0.94 2.37", "O 1.62 0.94 2.37", "O 0.00 -1.86 -2.78", "O -1.61 0.93 -2.78", "O 1.61 0.93 -2.78", "Zn -1.62 -0.94 2.99", "Zn 1.62 -0.94 2.99", "Zn 0.00 1.88 2.99", "O 0.00 -3.79 -0.23", "O -3.28 1.90 -0.23", "O 3.28 1.90 -0.23", "Zn -3.30 -1.91 0.44", "Zn 3.30 -1.91 0.44", "Zn 0.00 3.81 0.44", "Zn 0.00 -3.74 -2.21", "Zn -3.24 1.87 -2.21", "Zn 3.24 1.87 -2.21", "O -3.25 -1.88 2.42", "O 3.25 -1.88 2.42", "O 0.00 3.76 2.42"]}, "warnings_in_any_run_including_those_set_aside": {"cutoff_below_recommended": "The cutoff of 420 eV is below the recommended 700 eV.", "lost_moment": "An atom or the cell lost its initial magnetic moment."}, "run_times": ["a first look at one charge, with several r²SCAN relaxations side by side, in our DFT code (97 atoms): 327 s on 16 vCPUs (AMD EPYC).", "a stretch of the search, which is many r²SCAN relaxations and elastic bands, in our DFT code, 2 runs (97 to 301 atoms): 2,001 to 2,925 s each on 16 vCPUs (AMD EPYC).", "r²SCAN single point, in our DFT code, 2 runs (97 atoms): 18 to 24 s each on 16 vCPUs (AMD EPYC).", "r²SCAN single point, at the higher cutoff and on the finer mesh, in our DFT code, 2 runs (301 atoms): 506 to 532 s each on 16 vCPUs (AMD EPYC).", "relaxations in r²SCAN and then in HSE06, in our DFT code (97 atoms): 185 s on 16 vCPUs (AMD EPYC).", "elastic bands in r²SCAN and then in HSE06, with their ends' relaxations, in our DFT code (97 atoms): 513 s on 16 vCPUs (AMD EPYC).", "HSE06 single point, in our DFT code (97 atoms): 179 s on 16 vCPUs (AMD EPYC).", "r²SCAN single points that test a closed shell against spin-polarised states, in our DFT code (301 atoms): 848 s on 16 vCPUs (AMD EPYC).", "r²SCAN and HSE06 single points that test a closed shell against spin-polarised states, in our DFT code, 2 runs (97 atoms): 1,028 to 1,119 s each on 16 vCPUs (AMD EPYC)."]}